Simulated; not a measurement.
{"formula": "HgCdS2", "space_group": "Pna2_1", "property": "point defect", "of": {"defect": "S vacancy", "site": ["S", "4a", 0.0821, 0.6237, 0.6261]}, "method": {"name": "HSE06 supercell at one k-point, with the atoms held where r²SCAN+rVV10 left them after a search in PBEsol, and corrected for its size", "program": "VASP 6.6.1, with our DFT code for the band gap and the permittivities, and pydefect 0.10.1 for the correction", "known_error": "Seven anion vacancies' levels were 0.5 eV from measured ones on average."}, "notes": ["The remaining notes are on the crystal's structure and ground state.", "Without spin–orbit coupling, a narrow gap in r²SCAN+rVV10 of a compound of Sb, Te, Hg or Tl can be too wide as well as too narrow."], "caution": "Some of these results are doubtful; see the notes after them.", "structure": {"cell": {"a": 7.2, "b": 8.304, "c": 6.777}, "sites": [["Hg", "4a", 0.0834, 0.1245, 0], ["Cd", "4a", 0.0838, 0.6245, 0.0002], ["S", "4a", 0.0821, 0.6237, 0.6261], ["S", "4a", 0.0844, 0.1269, 0.6224]], "relaxed_in": "r²SCAN+rVV10", "starting_structure": "a calculated one from the Alexandria database"}, "values": {"host_band_gap_eV": 1.32, "stable_charges": [2, 0], "further_charges_may_be_stable": true, "transition_levels": [{"charges": "+2/0", "above_valence_band_eV": 0.98, "below_conduction_band_eV": 0.35}]}, "ground_state": {"method": "r²SCAN+rVV10", "program": "our DFT code", "energy_above_hull_meV_per_atom": 25, "magnetic_order": "none"}, "notes_on_the_results": {"notes": ["Charges from +2 to 0 were calculated, in a supercell of 48 atoms whose images lie 9.9 Å apart. There, at one mean-value k-point, away from Γ, VASP relaxed eight defect structures with PBEsol, and then, with r²SCAN+rVV10, the best at each charge that the defect held. A relaxation stops, often at its first step in the second functional, once it is predicted to gain under 4 meV more in the first or 8 meV in the second, and that gain is counted. One that runs out of steps may have up to 50 meV left. The size correction (after Kumagai and Oba) uses a static permittivity of 12.5 to 13.8 by axis. Of two sites it is on the one that is lowest at a charge of +2, by 0.03 eV in PBEsol. Its other charges were started only there, and on another site its levels may differ.", "VASP then ran HSE06 on three of the defect's structures and on the perfect cell, with the atoms held. Those are the states that were stable in r²SCAN or might become so, and the hybrid hasn't tested any other charge. The valence-band top is the perfect cell's highest level, moved by r²SCAN's step from its k-point to the true top, and the gap of 1.3 eV is HSE06's by our DFT code. These values leave out spin–orbit coupling, which narrows the ground state's gap by 0.03 eV.", "As the Fermi level rises through the gap, the defect's charge goes from +2 to 0. (+2/0) lies 0.98 eV above the valence-band top and 0.35 eV below the conduction-band bottom. It takes more than one electron at once (negative U), and there the charge +1 lies 0.31 eV higher by a hydrogen-like estimate. No negative state was found to be stable in the gap.", "Counting from the valence-band top, the study from r²SCAN+rVV10's energies, in the same gap, has (+2/0) at 0.68 eV.", "At a charge of +2, its 2 nearest Cd (at first 2.53 Å away) move about 0.65 Å outwards, and its 2 nearest Hg (at first 2.55 Å away) move about 0.6 Å outwards. At a charge of 0, its 2 nearest Cd (at first 2.53 Å away) move by 0.1 to 0.5 Å outwards, and its 2 nearest Hg (at first 2.55 Å away) move about 0.9 Å inwards.", "No run was made at a negative charge, since the search stops where PBEsol shows no level of the defect's own for more electrons, so such a state isn't ruled out."]}, "run_times": {"this_property": ["Our DFT code, r²SCAN single point, 2 runs (16 atoms): 27 s (36 k-points) and 38 s (96 k-points) on 4 vCPUs (AMD EPYC).", "Our DFT code, r²SCAN single point with band energies (16 atoms, 72 k-points, bands at 93 k-points): 34 s on 16 vCPUs (AMD EPYC).", "Our DFT code, r²SCAN single point with band energies (16 atoms, 72 k-points, bands at 4 k-points): 43 s on 4 vCPUs (AMD EPYC).", "Our DFT code, HSE06 single point (16 atoms, 54 k-points): 2.0 min on 32 vCPUs (AMD EPYC).", "Our DFT code, r²SCAN single point with band energies (16 atoms, 54 k-points, bands at 4 k-points): 18 s on 4 vCPUs (AMD EPYC).", "Our DFT code, r²SCAN DFPT Γ-point phonons, permittivity and Born charges with their ground state (16 atoms, 96 k-points, further k-points of its own for the field's response): 5.4 min on 16 vCPUs (AMD EPYC).", "pydefect, finite-size charge corrections, 11 runs: 2 to 4 s each on 4 vCPUs (AMD EPYC), summing to 30 s.", "Its runs, timed or not, include those on the perfect crystal, and the semilocal search for the defect's structures."]}}